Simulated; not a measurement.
{"formula": "SrCa2LaAu4", "space_group": "R-3m", "property": "surface energy and work function", "of": {"face": "(0 1 -1 2)", "terminations": ["2 Ca, with 2 Au at 1.07 Å beneath it as cut", "2 Au, with SrLa at 1.07 Å beneath it as cut"]}, "method": {"name": "r²SCAN on a slab", "program": "dft", "known_error": "In our r²SCAN tests, work functions were 0.2 eV too low on average and up to 0.7 (37 faces of 16 crystals), and five elements' mean surface energies within 21% of measurement; compounds' are untested."}, "notes": ["The surface stress is rough: in our test on one face of a metal, it went from 0.8 to 1.9 N/m with the mesh and the thickness.", "The cut breaks 16.8 Ca–Au (3.16 to 3.27 Å), 6.3 Ca–La (3.73 Å), 6.3 Sr–Ca (3.68 Å), 4.2 Au–Au (3.60 Å), 4.2 La–Au (3.18 Å) and 4.2 Sr–Au (3.24 Å) bonds per nm², for the two new faces together.", "The slab's two sides differ, so its energy and stress are their means, and any pair of numbers is in the order of the terminations.", "The slab is bare and stoichiometric. A learned potential (PET-OMat) chose its cut and starting positions, from which r²SCAN relaxed it, with its middle held. A reconstruction may have been missed, and no other thickness was tried.", "The values leave out spin–orbit coupling."], "structure": {"cell": {"a": 5.237, "c": 25.698}, "sites": [["Sr", "3a", 0, 0, 0], ["Ca", "6c", 0, 0, 0.2515], ["La", "3b", 0, 0, 0.5], ["Au", "6c", 0, 0, 0.1287], ["Au", "6c", 0, 0, 0.3787]], "relaxed_in": "r²SCAN", "starting_structure": "a calculated one from the Alexandria database", "slab": {"atoms": 24, "thickness_A": 12.8, "surface_cell": {"a": 5.24, "b": 9.08, "gamma": 90.0}}}, "values": {"mean_surface_energy_J_per_m2": 0.76, "work_function_eV": [2.64, 3.21], "mean_tensile_surface_stress_averaged_over_directions_N_per_m": 0.7, "outer_atoms_move_out_from_slab_middle_A": [{"Ca": -0.05}, {"Au": {"least": -0.51, "greatest": -0.33}}]}, "ground_state": {"method": "r²SCAN", "program": "dft", "energy_above_hull_meV_per_atom": 38, "magnetic_order": "none"}, "notes_on_the_results": {"notes": ["Another cut of this face gives 0.76 J/m²."]}, "run_times": {"this_property": ["The learned potential PET-OMat, first guess at the structure, which DFT may not use (8 atoms): 7 s on 4 vCPUs (Intel Xeon).", "The learned potential PET-OMat, screening and relaxations of candidate slabs, 3 runs (at most 112 atoms): from 33 s (1 face) to 3.3 min (15 faces) on 16 vCPUs, summing to 4.8 min.", "r²SCAN relaxation in a fixed cell, 7 runs (cell with vacuum): from 35 s (16 atoms, 49 k-points, 4 steps) to 1.8 min (48 atoms, 21 k-points, 6 steps) on 16 vCPUs, summing to 7.4 min.", "r²SCAN single point, 12 runs: from 18 s (8 atoms, 968 k-points) to 2.5 min (16 atoms, 660 k-points) on 16 vCPUs, summing to 13 min.", "Together these used 6.6 vCPU-hours.", "These runs were for 7 cuts of its faces together."]}}